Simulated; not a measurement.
{"formula": "AgGaSeS", "space_group": "Cc", "property": "surface energy and band edges", "of": {"face": "(1 1 -1)", "terminations": ["S, with Ga at 0.37 Å beneath it as cut", "Ag, with S at 0.61 Å beneath it as cut"]}, "method": {"name": "r²SCAN on a slab, with HSE06 for the band edges that are marked so", "program": "dft", "known_error": "In our tests on ten faces, ionisation energies were on average 0.4 eV off in HSE06 and 0.8 in r²SCAN, and up to 1.1 and 1.7 too low (MgO), and seven faces' affinities 0.3 and 0.4 eV off on average, and up to 0.9 and 1.2; the surface energy is untested."}, "notes": ["The cut breaks 5.6 Ag–S (2.53 to 2.55 Å), 2.8 Ag–Se (2.70 Å) and 2.8 Ga–S (2.30 Å) bonds per nm², for the two new faces together.", "The slab's two sides differ, so its energy and stress are their means, and any pair of numbers is in the order of the terminations.", "The slab is bare and stoichiometric. A learned potential (PET-OMat) chose its cut and starting positions, from which r²SCAN relaxed it, with its middle held. A reconstruction may have been missed.", "The remaining notes are on the crystal's structure and ground state.", "r²SCAN puts Cu's and Ag's filled d levels too high, so such a compound's gap is typically 0.6 to 1.1 eV too narrow, and can close."], "structure": {"cell": {"a": 8.315, "b": 8.338, "c": 6.71, "beta": 127.41}, "sites": [["Ag", "4a", 0, 0.1449, 0], ["Ga", "4a", 0.0147, 0.3787, 0.5024], ["Se", "4a", 0.1504, 0.1361, 0.746], ["S", "4a", 0.1206, 0.3995, 0.2571]], "relaxed_in": "r²SCAN", "starting_structure": "a calculated one from the Materials Project", "slab": {"atoms": 32, "thickness_A": 20.5, "surface_cell": {"a": 5.89, "b": 6.77, "gamma": 115.3}}}, "values": {"mean_surface_energy_J_per_m2": 0.43, "ionisation_energy_eV": [5.98, 5.53], "electron_affinity_eV": [4.79, 4.33], "ionisation_energy_hse06_eV": [6.4, 5.9], "electron_affinity_hse06_eV": [4.59, 4.09], "mean_tensile_surface_stress_averaged_over_directions_N_per_m": -0.2, "outer_atoms_move_out_from_slab_middle_A": [{"S": -0.1}, {"Ag": -0.73}]}, "ground_state": {"method": "r²SCAN", "program": "dft", "energy_above_hull_meV_per_atom": 3, "magnetic_order": "none"}, "notes_on_the_results": {"notes": ["Another cut of this face gives 0.4 J/m², as the mean of its two sides."]}, "run_times": {"this_property": ["The learned potential PET-OMat, first guess at the structure, which DFT may not use (8 atoms): 13 s on 4 vCPUs (AMD EPYC).", "The learned potential PET-OMat, screening and relaxations of candidate slabs, 3 runs (at most 128 atoms): from 95 s (1 face) to 7.2 min (13 faces) on 16 vCPUs (AMD EPYC), summing to 10 min.", "r²SCAN relaxation in a fixed cell, 4 runs (24 atoms, 9 k-points, cell with vacuum, 5 steps): 41 to 69 s each on 4 vCPUs (Intel Xeon 6975P-C), summing to 3.6 min.", "r²SCAN single point, 7 runs: from 12 s (8 atoms, 60 k-points) to 49 s (24 atoms, 12 k-points, cell with vacuum) on 4 vCPUs, summing to 3.5 min.", "r²SCAN relaxation in a fixed cell, 8 runs (9 k-points, cell with vacuum): from 13 s (24 atoms, 4 steps) to 62 s (40 atoms, 5 steps) on 16 vCPUs, summing to 3.7 min.", "r²SCAN single point, 11 runs (cell with vacuum): from 12 s (24 atoms, 12 k-points) to 36 s (40 atoms, 9 k-points) on 16 vCPUs, summing to 3.3 min.", "r²SCAN single point, 7 runs (24 atoms, cell with vacuum): from 15 s to 48 s (both of those: 6 k-points) on 4 vCPUs, summing to 3.6 min.", "r²SCAN single point with band energies, 6 runs (cell with vacuum): from 30 s (32 atoms, 12 k-points, bands at 29 k-points) to 94 s (40 atoms, 9 k-points, bands at 20 k-points) on 16 vCPUs, summing to 7.1 min.", "r²SCAN single point with band energies, 2 runs (8 atoms, bands at 1 k-point): 13 s (45 k-points) and 15 s (75 k-points) on 4 vCPUs (Intel Xeon).", "HSE06 single point with band energies (8 atoms, 75 k-points, bands at 3 k-points): 33 s on 16 vCPUs (AMD EPYC).", "HSE06 single point, 6 runs (24 atoms, cell with vacuum): from 23 s (4 k-points) to 1.9 min (6 k-points) on 16 vCPUs, summing to 4.7 min.", "Together these used 8.7 vCPU-hours.", "These runs were for 6 cuts of its faces together."]}}